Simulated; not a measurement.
{"formula": "La2Rh2Ir5", "space_group": "R-3m", "property": "Mössbauer parameters", "of": {"nucleus": "193Ir"}, "method": {"name": "r²SCAN", "program": "dft", "known_error": "These runs use's own PAW data, which differ from the ground state's."}, "notes": ["Spin–orbit coupling is left out, which can move the gradients at and beside Ir. In our tests it moved some heavy elements' by next to nothing, and Bi's in Bi₂Se₃ by over half."], "structure": {"cell": {"a": 5.339, "c": 39.585}, "sites": [["La", "6c", 0, 0, 0.3526], ["La", "6c", 0, 0, 0.4497], ["Rh", "6c", 0, 0, 0.1117], ["Rh", "6c", 0, 0, 0.2219], ["Ir", "3a", 0, 0, 0], ["Ir", "9d", 0.5, 0, 0.5], ["Ir", "18h", 0.1662, 0.8338, 0.9421]], "relaxed_in": "r²SCAN", "starting_structure": "a guess, made by putting other elements into another crystal's structure, and relaxing or resizing it with learned potentials"}, "values": {"sites": {"Ir1": {"isomer_shift_mm_per_s": 1.02, "quadrupole_splitting_mm_per_s": -2.92, "Vzz_1e21_V_per_m2": -18.9, "asymmetry": 0, "Vzz_axis": "along c"}, "Ir2": {"isomer_shift_mm_per_s": 1.21, "quadrupole_splitting_mm_per_s": -2.3, "Vzz_1e21_V_per_m2": -14.5, "asymmetry": 0.41, "Vzz_axis": "at right angles to c"}, "Ir3": {"isomer_shift_mm_per_s": 1.26, "quadrupole_splitting_mm_per_s": -2.7, "Vzz_1e21_V_per_m2": -17.4, "asymmetry": 0.13, "Vzz_axis": "at 39° to its shortest bond (to Rh)"}}, "mean_isomer_shift_mm_per_s": 1.22}, "ground_state": {"method": "r²SCAN", "program": "dft", "energy_above_hull_meV_per_atom": 0, "magnetic_order": "none"}, "notes_on_the_results": {"notes": ["The parameters are for atoms at rest. Velocities are for the γ ray of 73 keV. The splitting has the sign of eQVzz, for the ground level's tabulated quadrupole moment Q of +751 mb (Stone, IAEA, INDC(NDS)-0833, 2021). A site's number counts its element's sites in the structure's order.", "By Löwdin's projections in the DFT code, Ir1's d orbitals hold 7.95 electrons, and dxy + dx²−y² − (dxz + dyz)/2 − dz² is +0.28, with z along the axis of Vzz; Ir2's d orbitals hold 7.89 electrons, and dxy + dx²−y² − (dxz + dyz)/2 − dz² is +0.22, with z along the axis of Vzz; Ir3's d orbitals hold 7.91 electrons, and dxy + dx²−y² − (dxz + dyz)/2 − dz² is +0.24, with z along the axis of Vzz. These counts move charge from anions to cations, so they compare only between sites with like neighbours, and to about 0.03 electron. A positive imbalance makes Vzz more positive, but uneven p orbitals, which aren't counted, often outweigh it.", "The isomer shift is against Ir metal, from the density at the nucleus by a straight line that is fitted to the measured shifts of 7 sites. So few sites make the known error itself unsure, and five of them are complex ions, which we calculated in salts of our own choice."]}, "run_times": {"this_property": ["r²SCAN single point with electric field gradients (18 atoms, 722 k-points): 3.2 min on 4 vCPUs (Intel Xeon).", "r²SCAN single point with electric field gradients on a coarser k-mesh as a check (18 atoms, 392 k-points): 74 s on 4 vCPUs (Intel Xeon).", "r²SCAN single point (18 atoms, 392 k-points): 42 s on 16 vCPUs (Intel Xeon).", "Together these used 29 vCPU-minutes."]}}